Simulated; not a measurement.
{"formula": "SrPdInGa", "space_group": "R3m", "property": "electric field gradients and quadrupole couplings", "method": {"name": "r²SCAN", "program": "our DFT code", "known_error": "In our tests on 74 crystals, 83 quadrupole couplings of various elements lay typically 10% from the measured ones, and within 25% four times in five, though small ones can be far off."}, "notes": ["The gradients are for atoms at rest. Vzz is the tensor's principal value of largest size. A coupling is the size of eQVzz/h, for the isotope's tabulated quadrupole moment Q (Stone, IAEA, INDC(NDS)-0833, 2021).", "Spin–orbit coupling is left out, which can move the gradients at and beside In. In our tests it moved some heavy elements' by next to nothing, and Bi's in Bi₂Se₃ by over half.", "The gradient at Pd is what is left of large parts that cancel. In our repeats of gradients over 0.3 × 10²¹ V/m² that passed our other checks, our DFT code's and VASP's sizes differed by over a quarter at 3 of 36 sites of Pd and 12 of 55 of Pt."], "caution": "Some of these results are doubtful; see the notes after them.", "structure": {"cell": {"a": 4.469, "c": 17.251}, "sites": [["Sr", "3a", 0, 0, 0], ["Pd", "3a", 0, 0, 0.1959], ["In", "3a", 0, 0, 0.799], ["Ga", "3a", 0, 0, 0.5451]], "relaxed_in": "r²SCAN", "starting_structure": "a calculated one from the Alexandria database"}, "values": {"sites": {"Sr": {"Vzz_1e21_V_per_m2": -3.27, "asymmetry": 0.0, "isotope": "87Sr", "quadrupole_coupling_size_MHz": 24.1, "highest_NQR_line_MHz": 4.02}, "Pd": {"Vzz_1e21_V_per_m2": 7.68, "asymmetry": 0.0, "isotope": "105Pd", "quadrupole_coupling_size_MHz": 123, "highest_NQR_line_MHz": 36.8}, "In": {"Vzz_1e21_V_per_m2": 2.6, "asymmetry": 0.0, "isotope": "115In", "quadrupole_coupling_size_MHz": 48.6, "highest_NQR_line_MHz": 8.09}, "Ga": {"Vzz_1e21_V_per_m2": 10.7, "asymmetry": 0.0, "Vzz_axis": "along c", "isotope": "69Ga", "quadrupole_coupling_size_MHz": 44.4, "highest_NQR_line_MHz": 22.2}}}, "ground_state": {"method": "r²SCAN", "program": "our DFT code", "energy_above_hull_meV_per_atom": 92, "magnetic_order": "none"}, "notes_on_the_results": {"notes": ["By Löwdin's projections, Ga's p orbital along the axis of Vzz holds 0.66 electrons, and the two across it 0.80 each on average. These counts move charge from anions to cations, so they compare only between sites with like neighbours, and to about 0.03 electron. In our tests an imbalance of under 0.2 electron followed the gradient poorly.", "At Sr, Pd and In, a coarser mesh of k-points may change the gradient by up to a quarter, or by 0.04 × 10²¹ V/m² where it is small."]}, "run_times": {"this_property": ["Our DFT code, r²SCAN single point with electric field gradients, 2 runs (4 atoms): 17 s (5,324 k-points) and 28 s (12,800 k-points) on 16 vCPUs.", "Our DFT code, r²SCAN single point (4 atoms, 2,560 k-points): 39 s on 4 vCPUs (AMD EPYC).", "Together these used 15 vCPU-minutes."]}}